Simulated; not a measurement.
{"series": "on bare InP(110): MCl₄ dissociates at its bond to Cl", "what_changes": "the central atom M", "about": "These values are gathered from the members' own records, and the series may have further members that aren't given here. A pair of members is compared in the methods that have both. The methods disagree on it if two put it in opposite orders, each by more than any stated margin, and it's otherwise too close to tell if one is within that margin. Signs are counted likewise. A percentage is null where the mean size is within the margin. Agreement between methods doesn't show that they're right.", "quantities": [{"quantity": "the barrier from the lowest earlier minimum on the surface to the saddle, in eV", "methods_and_checks": ["Plane-wave PAW DFT on slabs in the DFT code, with no zero-point terms. A learned potential proposed the structures, r²SCAN+rVV10 converged them, and any other method is a single point on those. This sort of step missed our check against measurements. Against 2 measured activation energies of water's and methanol's sticking on Si(001), with zero-point terms added, r²SCAN+rVV10 was off by 0.45 eV on average (123% of their mean size), and too low in each. On the same structures the error was 0.27 eV (74%) in HSE06-D3(BJ), 0.33 eV (92%) in rev-vdW-DF2, 0.15 eV (40%) in RPBE. An apparent activation energy of sticking is only a rough measure of the saddle's energy from the gas. No precursor was checked. RPBE has no dispersion term, so can put a state that dispersion binds, as it does a large adsorbed molecule, far too high. The methods' agreement is therefore also counted without it."], "members": [{"member": "Hf", "r²SCAN+rVV10": 0.5, "HSE06-D3(BJ)": 0.46, "rev-vdW-DF2": 0.48, "RPBE": 0.41, "ωB97M-V": 0.5}, {"member": "Ti", "r²SCAN+rVV10": 0.19, "HSE06-D3(BJ)": 0.15, "rev-vdW-DF2": 0.17, "RPBE": 0.04}], "agreement": {"margin": 0.03, "all methods but RPBE": {"on_each_member's_sign": {"agree": 2, "disagree": 0}, "on_each_pair's_order": {"agree": 1, "disagree": 0}}, "all methods": {"on_each_member's_sign": {"agree": 2, "disagree": 0}, "on_each_pair's_order": {"agree": 1, "disagree": 0}}, "HSE06-D3(BJ) against r²SCAN+rVV10": {"on_each_member's_sign": {"agree": 2, "disagree": 0}, "on_each_pair's_order": {"agree": 1, "disagree": 0}, "mean_difference": -0.04, "mean_absolute_difference_as_percent_of_the_mean_size": 11.6, "mean_absolute_difference_in_changes_between_members_as_percent_of_their_mean_size": 0.0}, "rev-vdW-DF2 against r²SCAN+rVV10": {"on_each_member's_sign": {"agree": 2, "disagree": 0}, "on_each_pair's_order": {"agree": 1, "disagree": 0}, "mean_difference": -0.02, "mean_absolute_difference_as_percent_of_the_mean_size": 5.8, "mean_absolute_difference_in_changes_between_members_as_percent_of_their_mean_size": 0.0}, "RPBE against r²SCAN+rVV10": {"on_each_member's_sign": {"agree": 2, "disagree": 0}, "on_each_pair's_order": {"agree": 1, "disagree": 0}, "mean_difference": -0.12, "mean_absolute_difference_as_percent_of_the_mean_size": 34.8, "mean_absolute_difference_in_changes_between_members_as_percent_of_their_mean_size": 19.4}}}, {"quantity": "the largest rise on the whole way from the reactants to the products, any desorption included, in eV", "methods_and_checks": ["Plane-wave PAW DFT on slabs in the DFT code, with no zero-point terms. A learned potential proposed the structures, r²SCAN+rVV10 converged them, and any other method is a single point on those. This sort of step missed our check against measurements. Against 2 measured activation energies of water's and methanol's sticking on Si(001), with zero-point terms added, r²SCAN+rVV10 was off by 0.45 eV on average (123% of their mean size), and too low in each. On the same structures the error was 0.27 eV (74%) in HSE06-D3(BJ), 0.33 eV (92%) in rev-vdW-DF2, 0.15 eV (40%) in RPBE. An apparent activation energy of sticking is only a rough measure of the saddle's energy from the gas. No precursor was checked. RPBE has no dispersion term, so can put a state that dispersion binds, as it does a large adsorbed molecule, far too high. The methods' agreement is therefore also counted without it."], "members": [{"member": "Hf", "r²SCAN+rVV10": 0.5, "HSE06-D3(BJ)": 0.46, "rev-vdW-DF2": 0.48, "RPBE": 0.41, "ωB97M-V": 0.5}, {"member": "Ti", "r²SCAN+rVV10": 0.19, "HSE06-D3(BJ)": 0.15, "rev-vdW-DF2": 0.17, "RPBE": 0.21}], "agreement": {"margin": 0.03, "all methods but RPBE": {"on_each_member's_sign": {"agree": 2, "disagree": 0}, "on_each_pair's_order": {"agree": 1, "disagree": 0}}, "all methods": {"on_each_member's_sign": {"agree": 2, "disagree": 0}, "on_each_pair's_order": {"agree": 1, "disagree": 0}}, "HSE06-D3(BJ) against r²SCAN+rVV10": {"on_each_member's_sign": {"agree": 2, "disagree": 0}, "on_each_pair's_order": {"agree": 1, "disagree": 0}, "mean_difference": -0.04, "mean_absolute_difference_as_percent_of_the_mean_size": 11.6, "mean_absolute_difference_in_changes_between_members_as_percent_of_their_mean_size": 0.0}, "rev-vdW-DF2 against r²SCAN+rVV10": {"on_each_member's_sign": {"agree": 2, "disagree": 0}, "on_each_pair's_order": {"agree": 1, "disagree": 0}, "mean_difference": -0.02, "mean_absolute_difference_as_percent_of_the_mean_size": 5.8, "mean_absolute_difference_in_changes_between_members_as_percent_of_their_mean_size": 0.0}, "RPBE against r²SCAN+rVV10": {"on_each_member's_sign": {"agree": 2, "disagree": 0}, "on_each_pair's_order": {"agree": 1, "disagree": 0}, "mean_difference": -0.035, "mean_absolute_difference_as_percent_of_the_mean_size": 15.9, "mean_absolute_difference_in_changes_between_members_as_percent_of_their_mean_size": 35.5}}}, {"quantity": "the saddle's energy from the gas, in eV", "methods_and_checks": ["Plane-wave PAW DFT on slabs in the DFT code, with no zero-point terms. A learned potential proposed the structures, r²SCAN+rVV10 converged them, and any other method is a single point on those. This sort of step missed our check against measurements. Against 2 measured activation energies of water's and methanol's sticking on Si(001), with zero-point terms added, r²SCAN+rVV10 was off by 0.45 eV on average (123% of their mean size), and too low in each. On the same structures the error was 0.27 eV (74%) in HSE06-D3(BJ), 0.33 eV (92%) in rev-vdW-DF2, 0.15 eV (40%) in RPBE. An apparent activation energy of sticking is only a rough measure of the saddle's energy from the gas. No precursor was checked. RPBE has no dispersion term, so can put a state that dispersion binds, as it does a large adsorbed molecule, far too high. The methods' agreement is therefore also counted without it."], "members": [{"member": "Hf", "r²SCAN+rVV10": -0.98, "HSE06-D3(BJ)": -1.3, "rev-vdW-DF2": -0.72, "RPBE": 0.35, "ωB97M-V": -1.08}, {"member": "Ti", "r²SCAN+rVV10": -1.05, "HSE06-D3(BJ)": -1.36, "rev-vdW-DF2": -0.82, "RPBE": 0.21}], "agreement": {"margin": 0.03, "all methods but RPBE": {"on_each_member's_sign": {"agree": 2, "disagree": 0}, "on_each_pair's_order": {"agree": 1, "disagree": 0}}, "all methods": {"on_each_member's_sign": {"agree": 0, "disagree": 2}, "on_each_pair's_order": {"agree": 1, "disagree": 0}}, "HSE06-D3(BJ) against r²SCAN+rVV10": {"on_each_member's_sign": {"agree": 2, "disagree": 0}, "on_each_pair's_order": {"agree": 1, "disagree": 0}, "mean_difference": -0.315, "mean_absolute_difference_as_percent_of_the_mean_size": 31.0, "mean_absolute_difference_in_changes_between_members_as_percent_of_their_mean_size": 14.3}, "rev-vdW-DF2 against r²SCAN+rVV10": {"on_each_member's_sign": {"agree": 2, "disagree": 0}, "on_each_pair's_order": {"agree": 1, "disagree": 0}, "mean_difference": 0.245, "mean_absolute_difference_as_percent_of_the_mean_size": 24.1, "mean_absolute_difference_in_changes_between_members_as_percent_of_their_mean_size": 42.9}, "RPBE against r²SCAN+rVV10": {"on_each_member's_sign": {"agree": 0, "disagree": 2}, "on_each_pair's_order": {"agree": 1, "disagree": 0}, "mean_difference": 1.29, "mean_absolute_difference_as_percent_of_the_mean_size": 127.6, "mean_absolute_difference_in_changes_between_members_as_percent_of_their_mean_size": 100.0}}}, {"quantity": "the adsorption energy, in eV", "methods_and_checks": ["Plane-wave PAW DFT on slabs in the DFT code, with no zero-point terms. A learned potential proposed the structures, r²SCAN+rVV10 converged them, and any other method is a single point on those. This sort of step missed our check against measurements. Against 2 measured activation energies of water's and methanol's sticking on Si(001), with zero-point terms added, r²SCAN+rVV10 was off by 0.45 eV on average (123% of their mean size), and too low in each. On the same structures the error was 0.27 eV (74%) in HSE06-D3(BJ), 0.33 eV (92%) in rev-vdW-DF2, 0.15 eV (40%) in RPBE. An apparent activation energy of sticking is only a rough measure of the saddle's energy from the gas. No precursor was checked. RPBE has no dispersion term, so can put a state that dispersion binds, as it does a large adsorbed molecule, far too high. The methods' agreement is therefore also counted without it."], "members": [{"member": "Hf", "r²SCAN+rVV10": -1.48, "HSE06-D3(BJ)": -1.76, "rev-vdW-DF2": -1.2, "RPBE": -0.06, "ωB97M-V": -1.58}, {"member": "Ti", "r²SCAN+rVV10": -1.24, "HSE06-D3(BJ)": -1.51, "rev-vdW-DF2": -0.99, "RPBE": 0.17}], "agreement": {"margin": 0.03, "all methods but RPBE": {"on_each_member's_sign": {"agree": 2, "disagree": 0}, "on_each_pair's_order": {"agree": 1, "disagree": 0}}, "all methods": {"on_each_member's_sign": {"agree": 1, "disagree": 1}, "on_each_pair's_order": {"agree": 1, "disagree": 0}}, "HSE06-D3(BJ) against r²SCAN+rVV10": {"on_each_member's_sign": {"agree": 2, "disagree": 0}, "on_each_pair's_order": {"agree": 1, "disagree": 0}, "mean_difference": -0.275, "mean_absolute_difference_as_percent_of_the_mean_size": 20.2, "mean_absolute_difference_in_changes_between_members_as_percent_of_their_mean_size": 4.2}, "rev-vdW-DF2 against r²SCAN+rVV10": {"on_each_member's_sign": {"agree": 2, "disagree": 0}, "on_each_pair's_order": {"agree": 1, "disagree": 0}, "mean_difference": 0.265, "mean_absolute_difference_as_percent_of_the_mean_size": 19.5, "mean_absolute_difference_in_changes_between_members_as_percent_of_their_mean_size": 12.5}, "RPBE against r²SCAN+rVV10": {"on_each_member's_sign": {"agree": 1, "disagree": 1}, "on_each_pair's_order": {"agree": 1, "disagree": 0}, "mean_difference": 1.42, "mean_absolute_difference_as_percent_of_the_mean_size": 104.0, "mean_absolute_difference_in_changes_between_members_as_percent_of_their_mean_size": 4.2}}}, {"quantity": "the reaction energy, in eV", "methods_and_checks": ["Plane-wave PAW DFT on slabs in the DFT code, with no zero-point terms. A learned potential proposed the structures, r²SCAN+rVV10 converged them, and any other method is a single point on those. This sort of step missed our check against measurements. Against 2 measured activation energies of water's and methanol's sticking on Si(001), with zero-point terms added, r²SCAN+rVV10 was off by 0.45 eV on average (123% of their mean size), and too low in each. On the same structures the error was 0.27 eV (74%) in HSE06-D3(BJ), 0.33 eV (92%) in rev-vdW-DF2, 0.15 eV (40%) in RPBE. An apparent activation energy of sticking is only a rough measure of the saddle's energy from the gas. No precursor was checked. RPBE has no dispersion term, so can put a state that dispersion binds, as it does a large adsorbed molecule, far too high. The methods' agreement is therefore also counted without it."], "members": [{"member": "Hf", "r²SCAN+rVV10": -1.07, "HSE06-D3(BJ)": -1.39, "rev-vdW-DF2": -0.82, "RPBE": 0.3, "ωB97M-V": -1.16}, {"member": "Ti", "r²SCAN+rVV10": -1.29, "HSE06-D3(BJ)": -1.6, "rev-vdW-DF2": -1.05, "RPBE": 0.05}], "agreement": {"margin": 0.03, "all methods but RPBE": {"on_each_member's_sign": {"agree": 2, "disagree": 0}, "on_each_pair's_order": {"agree": 1, "disagree": 0}}, "all methods": {"on_each_member's_sign": {"agree": 0, "disagree": 2}, "on_each_pair's_order": {"agree": 1, "disagree": 0}}, "HSE06-D3(BJ) against r²SCAN+rVV10": {"on_each_member's_sign": {"agree": 2, "disagree": 0}, "on_each_pair's_order": {"agree": 1, "disagree": 0}, "mean_difference": -0.315, "mean_absolute_difference_as_percent_of_the_mean_size": 26.7, "mean_absolute_difference_in_changes_between_members_as_percent_of_their_mean_size": 4.5}, "rev-vdW-DF2 against r²SCAN+rVV10": {"on_each_member's_sign": {"agree": 2, "disagree": 0}, "on_each_pair's_order": {"agree": 1, "disagree": 0}, "mean_difference": 0.245, "mean_absolute_difference_as_percent_of_the_mean_size": 20.8, "mean_absolute_difference_in_changes_between_members_as_percent_of_their_mean_size": 4.5}, "RPBE against r²SCAN+rVV10": {"on_each_member's_sign": {"agree": 0, "disagree": 2}, "on_each_pair's_order": {"agree": 1, "disagree": 0}, "mean_difference": 1.35, "mean_absolute_difference_as_percent_of_the_mean_size": 114.8, "mean_absolute_difference_in_changes_between_members_as_percent_of_their_mean_size": 13.6}}}]}